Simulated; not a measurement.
{"material": "amorphous SiO₂/largely crystalline HfO₂ with an oxide layer of Ca", "family": "dipole layers between amorphous silica and largely crystalline hafnia", "design": {"dopant": "Ca", "codopant": null, "share": 50}, "added_cations_1e14_per_cm2": {"Ca": 7.26}, "method": "Learned potentials made this structure. NEP89 quenched the two films, and PET-MAD relaxed them, and then, with every mass set to 25 u, melted the middle of the stack at 5000 K, held it at 3200 K for 4.5 ps, cooled it to 1400 K in 9 ps and then to 100 K, and relaxed it. r²SCAN at 500 eV (PAW, Γ point, dipole correction) then relaxed it for up to 12 steps, towards 0.12 eV/Å. Atoms tagged 0 stayed where the potentials put them, and those tagged 2 moved as one body. The undoped stacks' and crystalline oxides' values were calculated beforehand in the DFT code, with the same PAW files. A threshold shift is the vacuum step of a blank, which is the same stack with a layer of HfO₂, less this stack's.", "check_against_measurements": "This method missed its check: for six elements, differences between mean shifts were 0.32 V off, where 0.25 was allowed and predicting no change gives 0.44. That supports a large change's direction, and not its size. The other quantities are unchecked. No measured shift was compared for Ca.", "limits": "There is no silicon channel, gate metal or fixed charge, and the layer was put at the interface by hand. The potentials have no explicit long-range electrostatics. PET-MAD's energies favour large dipoles more than r²SCAN's do, so it probably exaggerates differences between layers. The slab's free faces can set its gap. The melt's height is fixed by an assumed volume for each oxide, which the added thickness mostly repeats.", "note": "This is one small glass. Its step scatters from glass to glass by 0.6 to 1.2 V, depending on the layer, so only the mean of many is a prediction. A state's shares are as the DFT code divides it among the atoms, and another division would give other shares.", "zero_of_the_shifts": "The blank only adds HfO₂ to HfO₂, which should shift nothing, yet its vacuum step lies 0.26 ± 0.05 V from that of the stack with no layer, for an unknown cause. So the zero of these shifts is unsure by about that much, and those from the blank were mostly more negative than the measured ones.", "threshold_shift_of_all_cells_V": {"mean": -0.842, "standard_error": 0.079, "cells": 128, "mean_from_the_stack_with_no_layer": -0.578}, "r2SCAN": {"vacuum_step_hafnia_less_silica_eV": -0.381, "slab_gap_eV": 4.336, "highest_filled_state_shares": {"O": 0.94, "Si": 0.04, "Hf": 0.0, "Ca": 0.01}, "lowest_empty_state_shares": {"O": 0.6, "Si": 0.11, "Hf": 0.21, "Ca": 0.08}, "threshold_shift_V": -0.415, "largest_force_left_eV_per_angstrom": 0.094, "dopants": {"Ca": {"effective_coordination_number": 4.85, "oxygen_bond_angstrom": 2.322, "share_of_its_oxygens_on_Si": 0.41, "share_of_its_oxygens_on_Hf": 0.72}}, "Si_O_Si_bridges": 43, "oxygens_on_one_Si": 10, "O_O_bonds": 0}, "structure_from_the_learned_potentials": {"cell_angstrom": [10.5, 10.5, 28.0], "elements": "O Si O O Si O O O Si O O O Si Si O O Si O O Si Si Si O O O O O O O Si Si O O Si O Si Si O Si O O O O O O O Si O O Si O Si O Si O Si O O O Si O O O Si O O Si Si O O O O O O Hf O O Hf O Hf O Hf O O Hf O O O O O O Hf O O Hf Hf O O Hf O Hf O O O O O O Hf Hf Hf O Hf O Hf Hf O Hf O O O O Hf O O O Hf Hf O O Hf O O O Hf O O Hf O O O Hf O O O Ca Ca O O O O Ca Ca O O Ca Ca O O Ca Ca", "tags": "1110100111100111100000000110110111001101000010001111101001101001000010112221222212112121221121211111221121111122211211221122122112221211122212211111111111111111", "positions_angstrom": [[1.997, 9.55, 10.554], [9.259, 9.084, 12.049], [5.794, 5.941, 9.049], [5.727, 4.44, 7.131], [4.142, 7.637, 11.509], [9.86, 3.636, 5.731], [4.069, 10.345, 7.47], [9.153, 9.354, 10.425], [1.58, 2.41, 12.958], [7.139, 4.09, 9.665], [5.078, 6.488, 12.129], [3.89, 1.062, 5.127], [5.192, 7.603, 5.915], [5.798, 1.608, 11.051], [0.758, 4.83, 9.754], [3.13, 5.864, 9.07], [1.503, 6.102, 9.09], [2.062, 2.992, 5.48], [9.553, 6.292, 5.889], [6.739, 4.906, 8.288], [4.602, 10.347, 5.924], [10.162, 10.208, 6.357], [0.714, 2.523, 7.667], [4.682, 3.587, 5.043], [3.867, 2.398, 7.386], [8.451, 7.796, 12.689], [7.411, 7.544, 9.979], [0.279, 1.008, 5.56], [8.887, 2.274, 8.857], [8.36, 8.522, 9.228], [3.622, 2.554, 5.766], [0.937, 7.373, 9.894], [4.929, 2.659, 11.892], [5.097, 9.989, 13.113], [6.201, 0.14, 6.092], [4.479, 6.776, 8.759], [1.412, 8.18, 11.192], [0.523, 1.334, 10.101], [4.22, 1.172, 8.412], [3.029, 1.166, 9.526], [7.399, 4.626, 5.155], [4.439, 8.884, 5.217], [8.222, 4.952, 7.602], [5.248, 6.187, 5.12], [5.496, 1.396, 9.426], [1.017, 6.368, 7.596], [5.783, 4.693, 5.538], [9.318, 7.638, 8.225], [10.393, 5.713, 12.234], [0.238, 4.52, 11.266], [2.067, 1.116, 12.112], [1.926, 0.646, 10.573], [9.373, 3.594, 11.102], [8.778, 4.847, 6.055], [5.887, 0.247, 11.941], [7.301, 9.563, 6.594], [8.658, 9.953, 5.816], [1.504, 3.641, 11.829], [1.645, 7.617, 17.76], [10.303, 7.266, 6.98], [7.405, 2.013, 11.092], [10.142, 0.188, 7.911], [4.367, 7.405, 7.285], [8.241, 2.989, 10.12], [7.586, 9.566, 8.197], [0.325, 8.695, 6.326], [10.347, 1.604, 8.678], [0.586, 2.57, 6.052], [0.335, 8.592, 12.297], [6.732, 8.081, 6.192], [7.895, 4.922, 13.344], [4.414, 7.904, 9.928], [8.885, 9.462, 20.943], [5.386, 6.739, 21.142], [1.887, 8.214, 22.528], [5.281, 10.295, 17.043], [3.628, 1.818, 22.952], [0.133, 0.377, 21.422], [5.379, 4.21, 20.945], [0.133, 5.626, 21.428], [1.827, 2.424, 17.245], [5.388, 8.213, 22.532], [5.824, 9.08, 14.252], [2.77, 2.926, 13.924], [7.134, 0.375, 21.429], [3.927, 8.173, 18.655], [7.132, 1.815, 22.957], [3.743, 2.932, 18.959], [0.136, 9.509, 22.895], [1.884, 6.739, 21.14], [6.985, 8.25, 18.574], [3.487, 1.51, 17.577], [1.883, 1.49, 21.136], [8.463, 10.305, 16.826], [8.88, 2.962, 22.533], [2.001, 9.327, 18.722], [2.599, 10.161, 16.85], [4.729, 2.376, 16.321], [5.44, 4.192, 18.822], [3.578, 0.194, 19.259], [1.88, 2.961, 22.529], [7.139, 9.509, 22.905], [10.462, 2.801, 19.017], [7.84, 7.062, 15.235], [3.636, 7.069, 22.952], [5.26, 5.468, 17.264], [0.215, 5.374, 19.261], [3.486, 6.5, 17.597], [8.803, 3.856, 18.905], [4.125, 9.462, 15.708], [0.132, 1.814, 22.953], [3.634, 5.626, 21.427], [8.885, 6.74, 21.141], [4.93, 2.55, 14.324], [1.698, 3.79, 18.87], [8.883, 1.492, 21.139], [0.111, 6.266, 17.323], [9.403, 7.73, 17.781], [3.638, 9.511, 22.903], [0.137, 7.067, 22.956], [7.141, 5.312, 19.368], [8.756, 9.476, 18.559], [5.391, 9.46, 20.947], [5.384, 1.488, 21.143], [3.638, 5.448, 19.336], [8.887, 8.213, 22.529], [7.133, 5.625, 21.43], [7.031, 2.969, 18.376], [4.112, 9.01, 12.318], [3.633, 0.376, 21.426], [7.124, 4.257, 22.906], [1.89, 9.46, 20.942], [1.958, 5.075, 17.243], [5.38, 2.963, 22.531], [7.114, 0.217, 19.305], [0.197, 10.125, 19.103], [5.527, 9.428, 18.91], [8.874, 4.212, 20.948], [7.138, 7.065, 22.957], [1.88, 4.21, 20.946], [9.16, 6.224, 13.911], [0.126, 4.257, 22.902], [3.629, 4.26, 22.903], [4.026, 7.518, 15.817], [8.546, 2.14, 13.209], [3.696, 4.577, 12.258], [9.072, 4.862, 17.249], [6.771, 1.834, 14.523], [4.16, 0.39, 14.122], [0.118, 5.854, 15.302], [6.944, 1.434, 16.785], [8.029, 9.301, 14.833], [4.907, 4.458, 14.115], [8.918, 10.348, 12.971], [1.195, 3.721, 15.498], [7.414, 6.479, 17.387], [0.223, 2.44, 13.795], [2.586, 7.159, 11.761], [5.758, 6.426, 14.489], [7.215, 6.025, 11.395]]}, "structure_after_r2SCAN": {"cell_angstrom": [10.5, 10.5, 28.0], "elements": "O Si O O Si O O O Si O O O Si Si O O Si O O Si Si Si O O O O O O O Si Si O O Si O Si Si O Si O O O O O O O Si O O Si O Si O Si O Si O O O Si O O O Si O O Si Si O O O O O O Hf O O Hf O Hf O Hf O O Hf O O O O O O Hf O O Hf Hf O O Hf O Hf O O O O O O Hf Hf Hf O Hf O Hf Hf O Hf O O O O Hf O O O Hf Hf O O Hf O O O Hf O O Hf O O O Hf O O O Ca Ca O O O O Ca Ca O O Ca Ca O O Ca Ca", "tags": "1110100111100111100000000110110111001101000010001111101001101001000010112221222212112121221121211111221121111122211211221122122112221211122212211111111111111111", "positions_angstrom": [[2.048, 9.557, 10.53], [9.319, 9.093, 12.013], [5.786, 5.93, 9.044], [5.727, 4.44, 7.131], [4.207, 7.66, 11.503], [9.86, 3.636, 5.731], [4.069, 10.345, 7.47], [9.172, 9.353, 10.397], [1.673, 2.434, 12.951], [7.164, 4.106, 9.666], [5.153, 6.516, 12.105], [3.89, 1.062, 5.127], [5.192, 7.603, 5.915], [5.854, 1.608, 11.0], [0.777, 4.82, 9.718], [3.139, 5.861, 9.061], [1.516, 6.102, 9.082], [2.062, 2.992, 5.48], [9.553, 6.292, 5.889], [6.739, 4.906, 8.288], [4.602, 10.347, 5.924], [10.162, 10.208, 6.357], [0.714, 2.523, 7.667], [4.682, 3.587, 5.043], [3.867, 2.398, 7.386], [8.535, 7.786, 12.629], [7.41, 7.53, 9.957], [0.279, 1.008, 5.56], [8.898, 2.292, 8.838], [8.362, 8.521, 9.222], [3.622, 2.554, 5.766], [0.972, 7.375, 9.892], [4.986, 2.654, 11.847], [5.212, 10.009, 13.064], [6.201, 0.14, 6.092], [4.479, 6.776, 8.759], [1.472, 8.187, 11.175], [0.534, 1.321, 10.096], [4.22, 1.172, 8.412], [3.044, 1.183, 9.529], [7.399, 4.626, 5.155], [4.439, 8.884, 5.217], [8.222, 4.952, 7.602], [5.248, 6.187, 5.12], [5.525, 1.413, 9.382], [1.017, 6.368, 7.596], [5.783, 4.693, 5.538], [9.318, 7.638, 8.225], [10.486, 5.729, 12.192], [0.302, 4.517, 11.241], [2.102, 1.116, 12.11], [1.947, 0.65, 10.573], [9.426, 3.601, 11.081], [8.778, 4.847, 6.055], [5.954, 0.221, 11.835], [7.301, 9.563, 6.594], [8.658, 9.953, 5.816], [1.569, 3.632, 11.788], [1.862, 7.75, 17.718], [10.303, 7.266, 6.98], [7.454, 2.024, 11.07], [10.142, 0.188, 7.911], [4.367, 7.405, 7.285], [8.275, 3.013, 10.109], [7.586, 9.566, 8.197], [0.325, 8.695, 6.326], [10.347, 1.604, 8.678], [0.586, 2.57, 6.052], [0.394, 8.619, 12.27], [6.732, 8.081, 6.192], [8.052, 4.912, 13.358], [4.43, 7.919, 9.911], [9.125, 9.6, 20.881], [5.626, 6.877, 21.08], [2.127, 8.351, 22.466], [5.492, 10.384, 16.958], [3.868, 1.955, 22.89], [0.373, 0.514, 21.36], [5.619, 4.347, 20.883], [0.373, 5.763, 21.366], [2.037, 2.568, 17.203], [5.628, 8.35, 22.47], [5.975, 9.138, 14.198], [2.882, 2.971, 13.882], [7.374, 0.513, 21.367], [4.161, 8.302, 18.584], [7.372, 1.952, 22.895], [3.982, 3.067, 18.891], [0.376, 9.646, 22.833], [2.124, 6.876, 21.078], [7.219, 8.387, 18.505], [3.683, 1.647, 17.53], [2.122, 1.627, 21.074], [8.677, 10.45, 16.754], [9.12, 3.099, 22.471], [2.228, 9.455, 18.677], [2.785, 10.3, 16.809], [4.913, 2.46, 16.235], [5.675, 4.33, 18.761], [3.813, 0.324, 19.199], [2.12, 3.099, 22.467], [7.379, 9.646, 22.843], [10.704, 2.948, 18.993], [7.975, 7.131, 15.183], [3.875, 7.207, 22.89], [5.481, 5.6, 17.183], [0.445, 5.526, 19.191], [3.693, 6.629, 17.543], [9.031, 3.98, 18.852], [4.277, 9.565, 15.667], [0.372, 1.952, 22.891], [3.874, 5.764, 21.365], [9.125, 6.877, 21.079], [5.072, 2.592, 14.244], [1.932, 3.941, 18.817], [9.123, 1.63, 21.077], [0.334, 6.407, 17.259], [9.621, 7.881, 17.666], [3.878, 9.649, 22.841], [0.377, 7.204, 22.894], [7.377, 5.437, 19.3], [8.983, 9.622, 18.484], [5.631, 9.597, 20.885], [5.624, 1.626, 21.081], [3.864, 5.577, 19.268], [9.127, 8.35, 22.467], [7.373, 5.762, 21.368], [7.251, 3.112, 18.29], [4.182, 9.022, 12.335], [3.873, 0.513, 21.364], [7.363, 4.395, 22.844], [2.13, 9.598, 20.88], [2.173, 5.209, 17.166], [5.62, 3.101, 22.469], [7.343, 0.355, 19.224], [0.424, 10.251, 19.038], [5.758, 9.562, 18.848], [9.114, 4.349, 20.886], [7.378, 7.203, 22.895], [2.12, 4.348, 20.884], [9.285, 6.258, 13.892], [0.366, 4.395, 22.84], [3.869, 4.398, 22.841], [4.176, 7.625, 15.747], [8.673, 2.173, 13.161], [3.772, 4.611, 12.231], [9.315, 4.97, 17.187], [6.902, 1.87, 14.427], [4.298, 0.455, 14.058], [0.301, 5.97, 15.236], [7.13, 1.553, 16.714], [8.172, 9.367, 14.827], [5.048, 4.496, 14.021], [8.99, 10.366, 12.923], [1.304, 3.814, 15.48], [7.648, 6.6, 17.351], [0.326, 2.473, 13.804], [2.65, 7.183, 11.753], [5.864, 6.45, 14.526], [7.298, 6.035, 11.424]]}, "run_times": ["melt and quench of 2 cells with the learned potential PET-MAD, 64 runs (160 atoms): 2,224 to 5,007 s each on 4 vCPUs (AMD EPYC, Intel Xeon).", "r²SCAN relaxation, 128 runs (160 atoms): 94 to 841 s each on 16 vCPUs (AMD EPYC, Intel Xeon).", "HSE06 single point, 4 runs (160 atoms): 440 to 697 s each on 16 vCPUs (AMD EPYC, Intel Xeon)."]}